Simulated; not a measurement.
{"material": "amorphous SiO₂/largely crystalline HfO₂ with an oxide layer of 50% La and 50% Nb", "family": "dipole layers between amorphous silica and largely crystalline hafnia", "design": {"dopant": "La", "codopant": "Nb", "share": 50}, "added_cations_1e14_per_cm2": {"La": 3.63, "Nb": 3.63}, "method": "Learned potentials made this structure. NEP89 quenched the two films, and PET-MAD relaxed them, and then, with every mass set to 25 u, melted the middle of the stack at 5000 K, held it at 3200 K for 4.5 ps, cooled it to 1400 K in 9 ps and then to 100 K, and relaxed it. r²SCAN at 500 eV (PAW, Γ point, dipole correction) then relaxed it for up to 12 steps, towards 0.12 eV/Å. Atoms tagged 0 stayed where the potentials put them, and those tagged 2 moved as one body. The undoped stacks' and crystalline oxides' values were calculated beforehand in the DFT code, with the same PAW files. A threshold shift is the vacuum step of a blank, which is the same stack with a layer of HfO₂, less this stack's.", "check_against_measurements": "This method missed its check: for six elements, differences between mean shifts were 0.32 V off, where 0.25 was allowed and predicting no change gives 0.44. That supports a large change's direction, and not its size. The other quantities are unchecked. No measured shift was compared for Nb.", "limits": "There is no silicon channel, gate metal or fixed charge, and the layer was put at the interface by hand. The potentials have no explicit long-range electrostatics. PET-MAD's energies favour large dipoles more than r²SCAN's do, so it probably exaggerates differences between layers. The slab's free faces can set its gap. The melt's height is fixed by an assumed volume for each oxide, which the added thickness mostly repeats.", "note": "This is one small glass. Its step scatters from glass to glass by 0.6 to 1.2 V, depending on the layer, so only the mean of many is a prediction. A state's shares are as the DFT code divides it among the atoms, and another division would give other shares.", "zero_of_the_shifts": "The blank only adds HfO₂ to HfO₂, which should shift nothing, yet its vacuum step lies 0.26 ± 0.05 V from that of the stack with no layer, for an unknown cause. So the zero of these shifts is unsure by about that much, and those from the blank were mostly more negative than the measured ones.", "threshold_shift_of_all_cells_V": {"mean": -0.347, "standard_error": 0.067, "cells": 127, "mean_from_the_stack_with_no_layer": -0.077}, "r2SCAN": {"vacuum_step_hafnia_less_silica_eV": -1.19, "slab_gap_eV": 3.632, "highest_filled_state_shares": {"Si": 0.0, "O": 0.95, "Hf": 0.04, "La": 0.0, "Nb": 0.0}, "lowest_empty_state_shares": {"Si": 0.02, "O": 0.32, "Hf": 0.0, "La": 0.01, "Nb": 0.65}, "threshold_shift_V": -0.676, "largest_force_left_eV_per_angstrom": 0.057, "dopants": {"La": {"effective_coordination_number": 4.58, "oxygen_bond_angstrom": 2.389, "share_of_its_oxygens_on_Si": 0.53, "share_of_its_oxygens_on_Hf": 0.24}, "Nb": {"effective_coordination_number": 4.61, "oxygen_bond_angstrom": 1.916, "share_of_its_oxygens_on_Si": 0.38, "share_of_its_oxygens_on_Hf": 0.52}}, "Si_O_Si_bridges": 42, "oxygens_on_one_Si": 13, "O_O_bonds": 0}, "structure_from_the_learned_potentials": {"cell_angstrom": [10.5, 10.5, 30.0], "elements": "Si O O O O Si O Si O O O O O O O O Si O O O O Si Si O Si Si Si Si O O O O O O O O O Si O O O Si Si O O O Si O Si Si Si Si O O Si O O O O O O O Si Si O O Si Si O Si O O O O O O O Hf O O O O O O Hf Hf Hf Hf Hf Hf Hf O O Hf Hf Hf Hf Hf Hf Hf Hf Hf Hf O O O O O Hf O O O Hf O O Hf O O O O O O O O O O O O O Hf O O Hf O O O O O Hf O O O O O La La O O O O Nb O O O Nb O O O O O La O O O Nb Nb La O", "tags": "000001100110010111111111100010001000000110111110011101001001010011111110221112121112121112222121111112212212211121221112221222122211222211122112111111111111111111111111", "positions_angstrom": [[9.438, 1.567, 7.519], [3.667, 6.087, 7.678], [10.252, 8.343, 5.898], [7.912, 2.169, 7.672], [0.241, 3.894, 8.8], [9.807, 8.008, 12.584], [4.148, 2.558, 14.867], [0.986, 3.529, 7.427], [6.335, 0.138, 7.433], [3.389, 6.307, 12.84], [4.322, 2.961, 11.028], [3.45, 8.221, 9.202], [4.907, 9.695, 5.542], [1.785, 2.076, 10.635], [9.073, 8.654, 8.398], [5.355, 7.496, 14.168], [5.499, 3.462, 15.009], [6.788, 2.449, 11.816], [1.317, 5.77, 10.39], [5.361, 8.797, 17.029], [8.828, 7.109, 13.492], [6.307, 5.937, 10.57], [7.004, 1.458, 13.108], [7.595, 10.305, 15.574], [10.379, 5.082, 9.876], [6.342, 1.71, 7.788], [2.511, 9.424, 8.612], [1.383, 8.343, 6.102], [9.826, 9.516, 13.315], [2.467, 2.821, 7.549], [5.47, 8.047, 7.482], [5.261, 2.635, 6.972], [6.794, 2.857, 14.266], [9.355, 0.16, 6.738], [1.267, 4.969, 6.752], [10.402, 2.577, 6.663], [9.43, 6.233, 9.138], [3.481, 10.419, 5.953], [10.253, 1.352, 8.913], [1.674, 10.196, 9.751], [6.539, 4.377, 10.169], [2.72, 5.62, 6.432], [0.193, 2.046, 16.296], [9.784, 4.616, 11.315], [5.968, 1.898, 9.349], [3.738, 6.303, 18.815], [2.903, 2.545, 11.714], [7.583, 8.795, 6.153], [6.082, 9.27, 6.618], [5.889, 2.927, 10.579], [4.103, 1.081, 14.107], [8.821, 7.618, 9.652], [2.229, 6.995, 5.668], [10.203, 0.674, 11.384], [9.071, 9.065, 6.809], [2.196, 9.582, 5.383], [8.758, 1.668, 13.441], [1.453, 8.596, 7.708], [3.56, 4.339, 5.765], [7.35, 7.106, 10.147], [3.37, 10.364, 7.594], [9.482, 8.238, 10.996], [4.518, 7.212, 8.491], [3.714, 2.834, 6.452], [7.585, 0.02, 12.316], [5.774, 3.673, 16.614], [9.164, 0.314, 12.561], [4.934, 6.198, 13.373], [3.123, 1.345, 12.822], [0.715, 0.953, 10.152], [5.994, 5.91, 12.165], [3.457, 1.497, 5.522], [0.345, 9.867, 22.59], [3.849, 2.093, 22.799], [9.126, 6.035, 20.864], [0.434, 6.246, 18.934], [5.682, 0.757, 20.127], [7.348, 0.621, 24.179], [5.594, 3.562, 20.94], [7.344, 9.867, 22.592], [3.497, 0.824, 18.677], [2.158, 6.032, 20.741], [2.136, 3.51, 20.887], [5.596, 7.028, 24.61], [7.366, 4.712, 20.514], [3.847, 0.619, 24.178], [9.13, 2.144, 19.278], [7.358, 9.932, 20.407], [2.081, 7.472, 19.258], [2.096, 8.458, 23.075], [9.096, 3.211, 23.095], [9.094, 4.585, 24.564], [2.097, 1.771, 24.614], [9.236, 7.381, 19.351], [5.596, 8.458, 23.075], [0.336, 10.131, 20.513], [1.958, 2.225, 19.201], [5.377, 2.156, 18.652], [5.442, 7.554, 18.887], [3.906, 4.855, 20.399], [3.84, 10.191, 20.515], [7.345, 5.878, 24.189], [3.845, 5.878, 24.189], [5.574, 8.778, 20.894], [9.095, 7.027, 24.61], [5.594, 9.832, 24.542], [7.208, 3.289, 18.803], [2.094, 4.585, 24.564], [5.597, 3.21, 23.096], [6.204, 6.414, 17.202], [7.942, 0.401, 18.525], [2.359, 9.098, 17.085], [0.346, 5.877, 24.188], [9.251, 8.612, 16.812], [3.844, 4.618, 22.61], [0.347, 0.621, 24.178], [9.095, 8.724, 20.943], [0.298, 0.948, 18.954], [0.875, 7.548, 12.668], [0.345, 4.619, 22.608], [5.596, 4.586, 24.563], [7.346, 4.62, 22.609], [2.137, 8.74, 20.914], [0.346, 2.096, 22.799], [9.099, 9.83, 24.543], [2.095, 7.027, 24.608], [3.854, 8.854, 19.02], [3.846, 7.341, 22.793], [0.345, 7.341, 22.791], [9.096, 8.457, 23.075], [8.218, 5.578, 18.657], [8.993, 3.435, 20.927], [2.098, 3.21, 23.095], [9.097, 1.77, 24.617], [7.346, 7.341, 22.792], [7.348, 2.096, 22.8], [3.792, 3.42, 18.896], [2.09, 0.802, 20.748], [0.395, 4.908, 20.519], [5.599, 1.77, 24.617], [2.097, 9.832, 24.543], [1.68, 6.428, 16.127], [7.383, 8.304, 19.073], [3.841, 9.866, 22.59], [0.989, 8.386, 15.496], [2.108, 4.427, 15.516], [2.347, 3.876, 12.434], [4.981, 4.898, 14.404], [8.137, 5.237, 15.672], [5.327, 1.049, 17.062], [8.823, 10.454, 16.843], [9.253, 2.135, 17.123], [0.257, 3.463, 19.129], [0.055, 0.424, 15.947], [1.664, 5.744, 12.265], [3.548, 10.494, 15.167], [0.326, 8.706, 19.088], [0.152, 3.088, 15.066], [0.671, 5.257, 13.756], [1.584, 2.45, 17.06], [9.09, 4.188, 13.535], [5.023, 6.386, 9.746], [5.799, 5.991, 20.2], [5.592, 0.741, 13.603], [4.02, 10.058, 17.072], [7.229, 4.899, 17.191], [7.212, 7.927, 15.252], [9.009, 0.737, 20.763]]}, "structure_after_r2SCAN": {"cell_angstrom": [10.5, 10.5, 30.0], "elements": "Si O O O O Si O Si O O O O O O O O Si O O O O Si Si O Si Si Si Si O O O O O O O O O Si O O O Si Si O O O Si O Si Si Si Si O O Si O O O O O O O Si Si O O Si Si O Si O O O O O O O Hf O O O O O O Hf Hf Hf Hf Hf Hf Hf O O Hf Hf Hf Hf Hf Hf Hf Hf Hf Hf O O O O O Hf O O O Hf O O Hf O O O O O O O O O O O O O Hf O O Hf O O O O O Hf O O O O O La La O O O O Nb O O O Nb O O O O O La O O O Nb Nb La O", "tags": "000001100110010111111111100010001000000110111110011101001001010011111110221112121112121112222121111112212212211121221112221222122211222211122112111111111111111111111111", "positions_angstrom": [[9.438, 1.567, 7.519], [3.667, 6.087, 7.678], [10.252, 8.343, 5.898], [7.912, 2.169, 7.672], [0.241, 3.894, 8.8], [9.977, 8.11, 12.451], [4.34, 2.7, 14.695], [0.986, 3.529, 7.427], [6.335, 0.138, 7.433], [3.583, 6.44, 12.743], [4.469, 3.141, 10.951], [3.45, 8.221, 9.202], [4.907, 9.695, 5.542], [1.938, 2.176, 10.447], [9.073, 8.654, 8.398], [5.675, 7.61, 13.898], [5.691, 3.599, 14.851], [7.002, 2.61, 11.655], [1.395, 5.884, 10.229], [5.688, 8.991, 16.647], [9.036, 7.149, 13.316], [6.388, 5.94, 10.454], [7.179, 1.617, 12.948], [7.943, 10.505, 15.325], [10.463, 5.144, 9.818], [6.342, 1.71, 7.788], [2.511, 9.424, 8.612], [1.383, 8.343, 6.102], [9.913, 9.589, 13.237], [2.467, 2.821, 7.549], [5.47, 8.047, 7.482], [5.261, 2.635, 6.972], [6.965, 3.014, 14.082], [9.355, 0.16, 6.738], [1.267, 4.969, 6.752], [10.402, 2.577, 6.663], [9.43, 6.233, 9.138], [3.481, 10.419, 5.953], [10.253, 1.352, 8.913], [1.717, 10.232, 9.74], [6.649, 4.43, 9.916], [2.72, 5.62, 6.432], [0.617, 2.211, 15.968], [9.927, 4.683, 11.262], [5.977, 1.88, 9.341], [4.13, 6.622, 18.463], [3.023, 2.692, 11.54], [7.583, 8.795, 6.153], [6.082, 9.27, 6.618], [6.015, 3.022, 10.466], [4.261, 1.244, 13.898], [8.85, 7.636, 9.63], [2.229, 6.995, 5.668], [10.432, 0.812, 11.411], [9.071, 9.065, 6.809], [2.196, 9.582, 5.383], [8.908, 1.777, 13.361], [1.453, 8.596, 7.708], [3.56, 4.339, 5.765], [7.371, 7.176, 10.108], [3.37, 10.364, 7.594], [9.554, 8.332, 10.903], [4.518, 7.212, 8.491], [3.714, 2.834, 6.452], [7.755, 0.176, 12.145], [6.045, 3.834, 16.435], [9.314, 0.428, 12.491], [5.141, 6.289, 13.23], [3.242, 1.504, 12.655], [0.824, 1.042, 10.093], [6.134, 5.784, 12.046], [3.457, 1.497, 5.522], [0.745, 10.216, 22.236], [4.25, 2.442, 22.444], [9.52, 6.364, 20.51], [0.808, 6.568, 18.562], [6.076, 1.067, 19.765], [7.748, 0.97, 23.825], [5.99, 3.891, 20.608], [7.744, 10.215, 22.238], [3.876, 1.12, 18.338], [2.544, 6.356, 20.35], [2.527, 3.842, 20.548], [5.996, 7.376, 24.256], [7.759, 5.013, 20.184], [4.248, 0.968, 23.824], [9.532, 2.443, 18.936], [7.745, 10.242, 20.064], [2.452, 7.816, 18.812], [2.496, 8.807, 22.721], [9.497, 3.56, 22.74], [9.495, 4.934, 24.21], [2.498, 2.12, 24.26], [9.612, 7.696, 18.987], [5.997, 8.806, 22.72], [0.733, 10.442, 20.171], [2.348, 2.535, 18.886], [5.726, 2.41, 18.242], [5.844, 7.826, 18.551], [4.283, 5.177, 20.045], [4.241, 10.518, 20.186], [7.746, 6.226, 23.835], [4.246, 6.227, 23.835], [5.984, 9.097, 20.572], [9.496, 7.375, 24.256], [5.995, 10.181, 24.188], [7.601, 3.545, 18.477], [2.494, 4.934, 24.209], [5.998, 3.558, 22.741], [6.54, 6.627, 16.889], [8.337, 0.687, 18.198], [2.692, 9.232, 16.945], [0.746, 6.226, 23.834], [9.614, 8.806, 16.533], [4.244, 4.966, 22.256], [0.747, 0.97, 23.824], [9.472, 9.047, 20.589], [0.699, 1.253, 18.63], [1.068, 7.751, 12.458], [0.745, 4.968, 22.254], [5.996, 4.934, 24.209], [7.747, 4.968, 22.254], [2.546, 9.072, 20.519], [0.747, 2.444, 22.445], [9.499, 10.179, 24.189], [2.495, 7.376, 24.254], [4.335, 9.19, 18.689], [4.247, 7.69, 22.439], [0.746, 7.689, 22.437], [9.497, 8.805, 22.721], [8.587, 5.866, 18.325], [9.399, 3.763, 20.57], [2.498, 3.558, 22.741], [9.498, 2.118, 24.262], [7.746, 7.689, 22.438], [7.748, 2.444, 22.446], [4.173, 3.709, 18.561], [2.492, 1.134, 20.425], [0.79, 5.246, 20.155], [5.999, 2.119, 24.263], [2.498, 10.181, 24.189], [2.072, 6.731, 15.902], [7.758, 8.611, 18.709], [4.242, 10.215, 22.236], [1.435, 8.671, 15.168], [2.444, 4.702, 15.305], [2.441, 4.032, 12.221], [5.119, 5.049, 14.332], [8.472, 5.352, 15.426], [5.673, 1.206, 16.696], [9.209, 10.654, 16.552], [9.67, 2.338, 16.771], [0.656, 3.781, 18.768], [0.467, 0.591, 15.638], [1.86, 5.918, 12.095], [3.705, 10.616, 14.927], [0.677, 9.032, 18.751], [0.587, 3.206, 14.708], [0.92, 5.512, 13.612], [1.984, 2.665, 16.74], [9.356, 4.267, 13.42], [5.042, 6.404, 9.747], [6.187, 6.291, 19.862], [5.746, 0.908, 13.389], [4.362, 10.252, 16.806], [7.555, 5.102, 16.943], [7.535, 8.131, 14.984], [9.4, 1.066, 20.425]]}, "run_times": ["melt and quench of 2 cells with the learned potential PET-MAD, 64 runs (168 atoms): 2,417 to 5,120 s each on 4 vCPUs (AMD EPYC, Intel Xeon).", "r²SCAN relaxation, 127 runs (168 atoms): 125 to 1,059 s each on 16 vCPUs (AMD EPYC, Intel Xeon).", "HSE06 single point, 4 runs (168 atoms): 414 to 1,059 s each on 16 vCPUs (AMD EPYC, Intel Xeon)."]}